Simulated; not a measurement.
{"formula": "Ba4MgPu3O12", "space_group": "C2/m", "property": "relaxed structure and formation energy", "method": {"name": "r²SCAN", "program": "dft", "known_error": "On compounds of Pa to Cm in our tests, with or without rVV10, it missed over 50 measured formation enthalpies by 0.07 to 0.08 eV per atom and 147 volumes by 2.2% on average."}, "notes": ["A learned potential took the relaxation's first steps, and DFT finished it. No distortion of lower symmetry was looked for, except any that an order of spins or orbitals brings, so the crystal may be unstable against one.", "The values with spin–orbit coupling rest on a further run, with no atom moved and the spins started along c. All the others leave it out. With Pa to Cm we haven't tested the coupling's effect on the formation energy against measurement, and it can differ much between functionals and between programs.", "The hull is built from a list of measured and predicted phases of these elements, in the same method. Most of those were relaxed by a learned potential and then loosely by DFT, which in a few left the potential's cell as it was.", "In our tests the cohesive energies of Th to Cm missed by up to 1 eV per atom.", "The density takes Pu's mass number as 244.", "A label such as Ba1 counts that element's sites, in the structure's order.", "The formation energy is relative to bcc Ba, hcp Mg, distorted δ-Pu (not its usual form, antiferromagnetic in r²SCAN, unlike the real metal) and O₂ molecules.", "Our list of phases has no other structure of this formula, so none was compared.", "A partly filled 5f shell has several states in r²SCAN, and a calculation can end in one that is up to 0.1 eV per atom above the lowest, with another gap and another ranking of the magnetic orders. An order of the 5f electrons can distort a crystal far more here than it really does: in our tests it strained a cubic one by 3.5%.", "The moments on plutonium are the spins alone, without the orbital moment, which opposes the spin and is usually as large or larger. The real moments on plutonium, and their order, may be quite different, or they may vanish.", "Plutonium has no stable isotope, so this crystal is radioactive.", "Whether the band gap is direct is left open, since the calculated cell, of 40 atoms, is nearly 8 copies of a smaller one, whose bands it folds together. r²SCAN puts the filled 5f levels of plutonium too high and the empty ones too low, so the real gap may be much wider than r²SCAN's, as it was by 1.5 to 2 eV in our tests of three dioxides.", "With spin–orbit coupling a gap in r²SCAN is usually too narrow, so it needn't be nearer the real one than the gap without.", "r²SCAN can choose the wrong magnetic order, or give one to a crystal that really has none."], "caution": "Some of these results are doubtful; see the notes after them.", "values": {"formation_energy_eV_per_atom": -3.171, "energy_above_hull_meV_per_atom": 19, "cohesive_energy_eV_per_atom": 5.85, "band_gap_eV": 0.65, "density_g_per_cm3": 7.82, "volume_Å3_per_atom": 15.91, "magnetic_order": "antiferromagnetic", "kind_of_order_is_decided_in_this_method": true, "net_moment_μB_per_formula_unit": 0.0, "formation_energy_with_spin_orbit_eV_per_atom": -3.215, "band_gap_with_spin_orbit_eV": 0.48, "dimensions_of_bonding": 3, "is_polar": false, "nearest_neighbours_Å": {"Pu–O": 2.08, "Mg–O": 2.15, "Ba–O": 2.74}, "neighbours": {"Ba1 and Ba3": "12 O at 2.87 to 3.38 Å [BaO₁₂ cuboctahedron]", "Ba2": "12 O (4 at 2.74 to 2.80 and 8 at 3.18 to 3.22 Å) [BaO₁₂ cuboctahedron]", "Mg": "6 O (2 at 2.15 and 4 at 2.24 Å) [MgO₆ octahedron]", "Pu1": "6 O (2 at 2.16 and 4 at 2.21 Å) [PuO₆ octahedron]", "Pu2": "6 O (2 at 2.08, 2 at 2.12 and 2 at 2.17 Å) [PuO₆ octahedron]", "O1 and O4": "2 Pu at 2.12 to 2.21 Å (163 to 168° apart) and 4 Ba at 2.74 to 3.38 Å", "O2 and O3": "1 Mg at 2.15 to 2.24 Å, 1 Pu at 2.08 to 2.16 Å and 4 Ba at 2.80 to 3.27 Å"}, "shortest_distances_of_other_pairs_Å": {"Ba–Mg": 3.71, "Ba–Pu": 3.71}, "lowest_mixture_of_other_formulas": [{"formula": "BaPuO3", "space_group": "Pnma", "share_of_atoms": 0.5, "formation_energy_eV_per_atom": -3.34, "structure_is_from": "the Materials Project"}, {"formula": "Ba2MgPuO6", "space_group": "Fm-3m", "share_of_atoms": 0.5, "formation_energy_eV_per_atom": -3.04, "structure_is_by_analogy": true}], "energy_above_that_mixture_meV_per_atom": 19}, "structure": {"cell": {"a": 8.569, "b": 12.228, "c": 7.43, "beta": 125.18}, "sites": [["Ba", "2a", 0, 0, 0], ["Ba", "2b", 0, 0.5, 0], ["Ba", "4f", 0.25, 0.25, 0.5], ["Mg", "2c", 0, 0, 0.5], ["Pu", "2d", 0, 0.5, 0.5], ["Pu", "4e", 0.25, 0.25, 0], ["O", "4g", 0, 0.2761, 0], ["O", "4i", 0.269, 0, 0.5389], ["O", "8j", 0.1076, 0.1302, 0.7575], ["O", "8j", 0.154, 0.3716, 0.7535]], "relaxed_in": "r²SCAN", "before_relaxation": {"source": "a calculated one from the Alexandria database", "space_group": "Im-3m", "cell": {"a": 8.65}, "sites": [["Ba", "8c", 0.25, 0.25, 0.25], ["Mg", "2a", 0, 0, 0], ["Pu", "6b", 0, 0.5, 0.5], ["O", "12d", 0.25, 0, 0.5], ["O", "12e", 0.2555, 0, 0]]}}, "notes_on_the_results": {"notes": ["The crystal's relaxation began in space group Im-3m with 20 atoms in the primitive cell, and didn't keep that symmetry.", "Through its 12 O, each Ba shares faces with 6 Ba, 2 Mg and 6 Pu, and corners with 12 Ba. Through its 6 O, Mg shares faces with 8 Ba, and corners with 6 Pu. Through its 6 O, each Pu shares faces with 8 Ba, and corners with 2 Mg and 4 Pu (Pu–O–Pu 163 to 168°).", "The starting structure's symmetry leaves electrons in a partly filled degenerate level, so strains that split it were tried too, and led to this state.", "Spin–orbit coupling, which the search of orders leaves out, splits an f shell's levels by itself, so the real crystal may gain nothing by distorting.", "Spin–orbit coupling changes the gap by at most a third, and on average narrows the direct gaps by under a third of the least one, so the bands are taken not to be inverted by it. Its band edges weren't searched for again with spin–orbit coupling, so its gap with that may be too wide."]}, "run_times": {"relaxation_and_ground_state": ["The learned potential PET-OMat, first guess at the structure, which DFT may not use (20 atoms): 8 s on 4 vCPUs (Intel Xeon).", "r²SCAN single point, 10 runs (20 atoms, spin-polarised): from 28 s (3×3×3 k-mesh) to 3.9 min (4×4×4 k-mesh, light settings) on 4 vCPUs, summing to 11 min.", "r²SCAN single point, 28 runs (spin-polarised): from 15 s (40 atoms, 54 k-points, light settings) to 8.3 min (40 atoms, 54 k-points) on 16 vCPUs, summing to 69 min.", "r²SCAN relaxation, 7 runs (spin-polarised): from 52 s (20 atoms, 5×5×5 k-mesh, 5 steps) to 6.9 min (20 atoms, 5×5×5 k-mesh, 9 steps) on 16 vCPUs (Intel Xeon), summing to 25 min.", "r²SCAN relaxation, with its SCF unconverged (20 atoms, 5×5×5 k-mesh, spin-polarised): 2.5 min on 16 vCPUs (Intel Xeon).", "r²SCAN relaxation, unconverged (20 atoms, 5×5×5 k-mesh, spin-polarised, 30 steps): 39 min on 32 vCPUs (AMD EPYC).", "r²SCAN single point with band energies, 3 runs (40 atoms, spin-polarised): from 2.5 min (54 k-points, bands at 45 k-points) to 6.1 min (54 k-points, bands at 90 k-points) on 16 vCPUs (Intel Xeon), summing to 11 min.", "r²SCAN+SOC single point with band energies (40 atoms, 16 k-points, bands at 11 k-points): 22 min on 16 vCPUs (Intel Xeon).", "Together these used 56 vCPU-hours."]}}